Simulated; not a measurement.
{"formula": "BiRu2O7", "space_group": "I2_12_12_1", "property": "magnetic ground state among collinear orders", "method": {"name": "r²SCAN", "program": "dft", "known_error": "On oxides and halides that come out as metals without a U in our tests, it told rightly whether a magnet has a net moment or is an antiferromagnet in 25 of 44, and gave moments to 32 of 38 that have no magnetic order. Its competing phases and elements may have used one too. Put on one zero, their energies agreed within 0.13 meV per atom in nine of ten, but about one magnetic run in fifty ended in another state."}, "notes": ["The moments are spins alone, and a site's is that within a sphere whose radius is about 0.4 of its atom's shortest bond. That holds only a third to three quarters of a 4d or 5d ion's spin.", "A label such as Ru1 counts that element's sites, in the structure's order.", "The values with spin–orbit coupling rest on a further run, with no atom moved and the spins started along c. All the others leave it out.", "Without a U, r²SCAN can turn an insulating oxide or halide with moments into a metal.", "The magnetic orders were compared without spin–orbit coupling, which is strong on Ru, and can change which is lowest.", "r²SCAN can give a metal moments that are too large, or that the real one lacks, and can choose the wrong order."], "caution": "Some of these results are doubtful; see the notes after them.", "structure": {"cell": {"a": 7.161, "b": 7.246, "c": 10.181}, "sites": [["Bi", "4b", 0.25, 0.199, 0], ["Ru", "4a", 0.9912, 0, 0.25], ["Ru", "4b", 0.25, 0.7401, 0], ["O", "4c", 0, 0.25, 0.1755], ["O", "4c", 0, 0.25, 0.5532], ["O", "4c", 0, 0.25, 0.8996], ["O", "8d", 0.1907, 0.4376, 0.3728], ["O", "8d", 0.1929, 0.0477, 0.3785]], "relaxed_in": "r²SCAN", "starting_structure": "a calculated one from the Materials Project"}, "values": {"magnetic_order": "antiferromagnetic", "kind_of_order_is_decided_in_this_method": true, "net_moment_μB_per_formula_unit": 0.0, "site_moments_μB": {"Ru1": [1.12, -1.12], "Ru2": [0.97, -0.97], "O4": [0.07, -0.07], "O5": [0.05, -0.05]}, "with_spin_orbit": {"sizes_of_spin_moments_μB": {"Ru": {"from": 0.97, "to": 1.11}}}, "without_it_on_the_same_k_points": {"sizes_of_spin_moments_μB": {"Ru": {"from": 0.98, "to": 1.12}}}, "list_of_orders": [{"order": "the ground state's order (spins opposed in all of the Ru1–Ru2 pairs at 3.53 Å, all of the Ru2–Ru2 pairs at 3.58 Å and all of the Ru1–Ru1 pairs at 3.63 Å)", "energy_meV_per_magnetic_atom": -72}, {"order": "spins opposed in all of the Ru1–Ru2 pairs at 3.53 Å, none of the Ru2–Ru2 pairs at 3.58 Å and none of the Ru1–Ru1 pairs at 3.63 Å", "energy_meV_per_magnetic_atom": 0}, {"order": "spins opposed in half of the Ru1–Ru2 pairs at 3.53 Å, all of the Ru2–Ru2 pairs at 3.58 Å and all of the Ru1–Ru1 pairs at 3.63 Å", "energy_meV_per_magnetic_atom": 12.7}]}, "ground_state": {"method": "r²SCAN", "program": "dft", "energy_above_hull_meV_per_atom": 94}, "notes_on_the_results": {"notes": ["By their coarse meshes of k-points, the list's energies can be several meV off.", "Spins are opposed in all of the Ru1–Ru2 pairs at 3.53 Å and in all of the Ru2–Ru2 pairs at 3.58 Å. The spins form (111) layers 1.1 Å apart, two up and two down. The pairs that O bridges at over 140° are Ru–O–Ru at 3.53 Å (142°) and 3.58 Å (146°), all opposed.", "This is the lowest state found from 20 collinear starts. The list's distances and energies, per Ru, are from rougher runs with fewer k-points, on one structure close to the final one. With the two compared states relaxed and with the full k-points, this state lies 63 meV per Ru below parallel spins. The list leaves out further states, from +28 up."]}}